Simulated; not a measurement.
{"formula": "BaIn2O4", "space_group": "P2_1/c", "property": "relaxed structure and ground state", "method": {"name": "r²SCAN", "program": "VASP 6.6.1", "in_general": "The crystal is relaxed with density functional theory in VASP, a plane-wave PAW code, using r²SCAN, a meta-GGA functional, with spin. DFT starts from a learned potential's guess (PET-MAD or PET-OMat) where that lies near the starting structure, and from the starting structure too where the guess goes far. A few collinear magnetic orders are tried wherever a moment survives, and the relaxation keeps the starting symmetry unless such an order lowers it. All this is at 0 K, for perfectly ordered crystals, without zero-point energy, spin–orbit coupling, a Hubbard U or long-range dispersion forces. VASP gives the energies, forces and stresses, and our own optimiser moves the atoms and the cell, with the stress corrected for the finite cutoff."}, "structure": {"cell": {"a": 10.427, "b": 5.849, "c": 14.484, "beta": 110.07}, "sites": [["Ba", "4e", 0.0798, 0.2438, 0.4385], ["Ba", "4e", 0.2463, 0.7435, 0.3092], ["In", "4e", 0.082, 0.2433, 0.1864], ["In", "4e", 0.2729, 0.7498, 0.5702], ["In", "4e", 0.3783, 0.2458, 0.6931], ["In", "4e", 0.4446, 0.2463, 0.4463], ["O", "4e", 0.0087, 0.0176, 0.2677], ["O", "4e", 0.0915, 0.6949, 0.4463], ["O", "4e", 0.188, 0.0421, 0.6148], ["O", "4e", 0.2154, 0.507, 0.6543], ["O", "4e", 0.2835, 0.2028, 0.8168], ["O", "4e", 0.367, 0.5755, 0.9804], ["O", "4e", 0.4189, 0.052, 0.065], ["O", "4e", 0.461, 0.5958, 0.1919]], "relaxed_in": "r²SCAN", "starting_structure": "a calculated one from the Materials Project", "before_relaxation": {"space_group": "P2_1/c", "cell": {"a": 10.577, "b": 5.93, "c": 14.674, "beta": 109.97}, "sites": [["Ba", "4e", 0.0797, 0.2437, 0.4388], ["Ba", "4e", 0.2447, 0.7424, 0.3093], ["In", "4e", 0.0822, 0.2426, 0.1863], ["In", "4e", 0.2733, 0.7492, 0.5704], ["In", "4e", 0.3788, 0.2457, 0.6939], ["In", "4e", 0.4443, 0.2461, 0.4468], ["O", "4e", 0.0093, 0.0172, 0.2682], ["O", "4e", 0.0907, 0.6934, 0.4469], ["O", "4e", 0.1883, 0.0432, 0.6146], ["O", "4e", 0.2167, 0.5073, 0.6556], ["O", "4e", 0.2835, 0.2016, 0.8177], ["O", "4e", 0.3674, 0.5788, 0.9798], ["O", "4e", 0.4186, 0.0523, 0.0652], ["O", "4e", 0.4602, 0.5962, 0.1917]]}}, "values": {"volume_Å3_per_atom": 14.81, "density_g_per_cm3": 6.9, "formation_energy_eV_per_atom": -2.155, "cohesive_energy_eV_per_atom": 4.73, "band_gap_eV": 1.85, "least_direct_gap_eV": 1.85, "magnetic_order": "none"}, "notes_on_the_results": {"notes": ["Relaxed BaIn₂O₄: space group P2_1/c, 56 atoms in the primitive cell, 14.81 Å³ per atom, 6.90 g/cm³", "Neighbours: Ba1 has 11 O at 2.64 to 3.40 Å [1 more O at 3.58 Å]. Ba2 has 10 O at 2.59 to 3.52 Å and 4 In at 3.45 to 3.57 Å [1 more O at 3.69 Å]. In1 has 6 O at 2.08 to 2.31 Å [InO₆ octahedron, uneven bonds, angles 78 to 97°]. In2 has 6 O at 2.09 to 2.35 Å [InO₆ octahedron, uneven bonds, angles 78 to 105°]. In3 has 6 O at 2.13 to 2.36 Å. In4 has 6 O (5 at 2.07 to 2.33 and 1 at 2.67 Å). O1 has 2 In at 2.08 Å (165° apart) and 4 Ba (3 at 2.68 to 2.84 and 1 at 3.23 Å). O2 has 2 In at 2.14 and 2.16 Å (163° apart) and 4 Ba at 2.64 to 3.21 Å. O3 and O4 have 3 In at 2.09 to 2.26 Å and 3 Ba (1 at 2.60 to 2.69 and 2 at 3.12 to 3.33 Å). O5 has 3 In (1 at 2.07, 1 at 2.31 and 1 at 2.34 Å) and 3 Ba (1 at 2.64, 1 at 3.21 and 1 at 3.26 Å). O6 has 3 In (1 at 2.13, 1 at 2.14 and 1 at 2.17 Å) and 2 Ba at 2.59 and 3.40 Å. O7 has 4 In at 2.18 to 2.36 Å and 2 Ba at 3.52 and 3.58 Å. O8 has 4 In (3 at 2.13 to 2.32 and 1 at 2.67 Å) and 1 Ba at 3.35 Å. The shortest In–In distance is 3.04 Å.", "Formation energy: −2.155 eV per atom, from bcc Ba (space group Im-3m), tetragonal In (space group I4/mmm) and O₂ molecules.", "Magnetism: no moments survive from a start with parallel spins.", "Band gap (r²SCAN): 1.85 eV, direct, at Γ."]}, "run_times": {"this_calculation": ["The learned potential PET-MAD, first guess at the structure, which DFT may not use (56 atoms): 16 s on 4 vCPUs (Intel Xeon).", "VASP, r²SCAN single point, 2 runs (56 atoms): 36 min (30 k-points) and 40 min (8 k-points, spin-polarised, light settings) on 16 vCPUs (AMD EPYC).", "The learned potential PET-OMat, finite-difference Hessian to precondition DFT's relaxation (56 atoms): 21 s on 4 vCPUs (AMD EPYC).", "VASP, r²SCAN relaxation (56 atoms, 8 k-points, 6 steps): 2.4 h on 16 vCPUs (Intel Xeon).", "VASP, r²SCAN single point with band energies (56 atoms, 12 k-points, bands at 58 k-points): 2.0 h on 16 vCPUs (AMD EPYC).", "Together these used 90 vCPU-hours."]}}